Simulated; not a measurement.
{"film": "amorphous SrTiO₃", "guest": "Ni", "charge": "0", "method": "Plane-wave PAW DFT in our DFT code, at Γ, in fixed periodic cells with one added atom of the guest. Many starts were proposed by a learned potential, and r²SCAN found every structure here, with a cutoff of 330 eV, coarse grids and a held total spin. Energies are single points at those structures, with a free spin and the program's search for lower electronic states, in r²SCAN, r²SCAN+rVV10 and PBEsol at 570 eV, and in HSE06 and DD-PBE0 at 510 eV. (The cutoffs are smooth, and the program's warnings quote their upper ends, 10% higher.) Another method may prefer another site, spin or path than r²SCAN's. DD-PBE0 is PBE0 with 1/ε∞ of exact exchange, here 0.26. A full shell with a wide gap was tested for a magnetic state only in r²SCAN. There is no spin–orbit coupling, and no thermal or zero-point term. A cell's highest filled and lowest empty Kohn–Sham levels are given where they lie at the guest, shifted for its images, which can put them outside the gap.", "cells": "The film is modelled by 6 periodic cells, with no surface, which were chosen from 8 for a low energy and a wide gap. First the learned potential PET-MAD-S 1.6 quenched them from the melt at a median rate of about 60 K/ps, with springs to keep hot anions from pairing. r²SCAN, in an earlier build of our DFT code, then aged each by keeping whichever of over 100 local disturbances lowered it, and r²SCAN+rVV10 relaxed it to zero stress. This record uses 2 of them.", "check_against_measurements": "This film and charge haven't been checked. In the method's main check, which it missed, singly charged ions' barriers in SiO₂ and As₂Se₃ were about a quarter too low. Six looser comparisons were from 56% too low to 31% too high, and four disputed or doubtful measurements were missed by factors of 2 to 9.", "known_errors": "Cells' barriers scatter by a median 21% of their mean. A missed chain leaves a barrier too high, and a missed site too low. Searched twice as hard from another seed, 11 barriers under 2.8 eV moved by a mean of 7% (37% at worst). Higher ones are usually too high: 11 moved by a mean of 12% (39% at worst), mostly downwards. The RPA, at r²SCAN's structures, differed from 113 full shells' barriers by a mean of 4%, and VASP's r²SCAN from 14 barriers by 1%. In cells four times as large, 9 barriers at charge +1 moved by a mean of 1.4%, and 3 other saddles weren't found again. Real films have rarer and deeper traps, and other defects, than a few small cells do.", "film_alone": {"atoms_in_a_cell": {"O": 63, "Sr": 21, "Ti": 21}, "density_g_per_cm3": 4.22, "r²SCAN_permittivity_at_Γ_as_a_median_of_three_cells": {"static": 15.32, "optical": 3.8}, "gap_at_Γ_eV": {"r²SCAN": 3.57, "r²SCAN+rVV10": 3.56, "PBEsol": 3.17, "HSE06": 4.8, "DD-PBE0": 5.67}}, "definitions": "A cell's barrier is the highest top on the lowest chain of hops found that takes the guest from its lowest site to a site at least 10 Å away, and counts from the lowest site. The search, in r²SCAN, pulled the guest from the low sites in many directions, ran elastic bands between some of them, converged the saddles that mattered, and relaxed to both sides of each. The other methods were run only at the first site and r²SCAN's one or two highest tops, so they can miss their own highest. It's that atom's own barrier, with no field and no other defect. The charge is the whole cell's, and the barrier has no correction for its images. The film's strain energy is that of its atoms as they stand, with the guest taken away, over the untouched film. Its lasting change compares the last site with the first, each emptied and relaxed. Two of the film's atoms count as bonded up to 0.33 Å over their covalent radii's sum, unless both are Si, Ge, B or P and they share two or more N, O or C neighbours. A bond is listed as broken or made only if their distance also changes by over 0.5 Å, and a metal's contacts with metals, Si or Ge aren't listed.", "this_charge's_mean_energy_over_the_stablest_at_mid-gap_eV": {"r²SCAN": 1.48, "HSE06": 2.33}, "mean_barrier_eV": {"r²SCAN": 1.8, "r²SCAN+rVV10": 1.81, "PBEsol": 1.7, "HSE06": 1.78, "DD-PBE0": 1.79}, "methods_spread_percent_of_r²SCAN's": 6, "methods_agree_on_the_cells'_order": true, "rates": {"about": "log₁₀ of the rate a second of such a move, from each method's mean barrier, with an assumed prefactor of 10¹³ a second, no field, and the film and the charge unchanged. An error of 0.2 eV is 1.5 powers of ten at 400 °C.", "100 °C": {"r²SCAN": -11.3, "r²SCAN+rVV10": -11.4, "PBEsol": -10.0, "HSE06": -11.0, "DD-PBE0": -11.2, "r²SCAN's_slowest_and_fastest_cells": [-13.1, -9.6]}, "400 °C": {"r²SCAN": -0.5, "r²SCAN+rVV10": -0.6, "PBEsol": 0.3, "HSE06": -0.3, "DD-PBE0": -0.4, "r²SCAN's_slowest_and_fastest_cells": [-1.5, 0.5]}}, "by_cell": {"cell 1": {"search": "155 pulls and 11 bands met 87 sites and 19 converged saddles, in 5,464 force calls, of which the last 3,852 gained little or nothing.", "barrier_eV": {"r²SCAN": 1.68, "r²SCAN+rVV10": 1.68, "PBEsol": 1.61, "HSE06": 1.68, "DD-PBE0": 1.69}, "r²SCAN": {"lowest_site": {"film's_bonds_changed": "none", "neighbours_Å": "O 1.79, O 1.83", "guest's_Bader_charge_e": 0.2, "cell's_moment_μB": 0, "highest_filled_level": {"over_the_film's_valence_edge_eV": 2.52, "share_on_the_guest": 0.78}, "film's_strain_energy_eV": 0.55, "atoms_within_3.6_Å_of_the_guest_xyz": "O 0.28 -1.30 1.20; O -0.30 1.24 -1.31; Ti 1.31 2.14 -0.71; Ti -0.60 -0.65 2.66; O -1.43 -2.02 -1.60; Sr -2.37 1.75 0.21; O 2.74 0.83 -0.75; O 0.80 2.72 0.87; Sr 0.26 -0.77 -2.91; O -1.84 0.80 2.33; Sr 2.65 -0.06 1.68; Sr 0.60 -3.17 -0.32; O 0.67 0.42 3.32"}, "highest_top": {"distance_from_the_lowest_site_Å": 7.0, "film's_bonds_changed_since_then": {"broken": {"Sr–O": 2, "Ti–O": 1}, "made": {"Sr–O": 1}}, "neighbours_Å": "O 1.81, O 2.05, O 2.13, Ti 2.36, Sr 2.78", "guest's_Bader_charge_e": 0.28, "cell's_moment_μB": 0, "highest_filled_level": {"over_the_film's_valence_edge_eV": 2.39, "share_on_the_guest": 0.78}, "film's_strain_energy_eV": 1.04, "atoms_within_3.6_Å_of_the_guest_xyz": "O 1.13 -1.03 -0.98; O 0.21 1.16 1.68; O -1.94 -0.22 0.86; Ti -0.76 -0.22 2.22; Ti 1.61 -1.88 0.74; Sr -0.63 1.30 -2.38; O 0.41 -1.68 2.21; O -1.81 2.30 -0.37; O 2.89 -0.58 0.85; Ti 0.49 -2.00 -2.42; Sr 2.98 0.61 -1.40; Ti -3.11 1.38 0.46; O 1.35 2.55 -1.91; Sr -2.86 -2.05 -0.55"}, "hops": [{"top_eV": 0.83, "neighbours_at_the_top_Å": "O 1.84, O 1.94, O 2.14, Sr 2.87, Sr 2.94", "next_site_eV": 0.3, "neighbours_there_Å": "O 1.79, O 1.80, Sr 2.79, Sr 3.13, Sr 3.37", "guest_moves_Å": 1.7, "film's_largest_move_Å": 0.4}, {"top_eV": 1.58, "neighbours_at_the_top_Å": "O 1.89, O 2.12, O 2.37, Sr 2.75", "next_site_eV": 0.46, "neighbours_there_Å": "O 1.82, O 1.88", "guest_moves_Å": 2.5, "film's_largest_move_Å": 0.4, "lesser_sites_passed": 1}, {"top_eV": 1.68, "neighbours_at_the_top_Å": "O 1.81, O 2.05, O 2.13, Ti 2.36, Sr 2.78", "next_site_eV": 1.02, "neighbours_there_Å": "O 1.78, O 1.81, Sr 2.83", "guest_moves_Å": 3.7, "film's_largest_move_Å": 0.5, "lesser_sites_passed": 2}, {"top_eV": 1.47, "neighbours_at_the_top_Å": "O 1.87, O 1.98, O 2.07, Ti 2.31, Ti 2.42, Sr 2.86", "next_site_eV": 0.18, "neighbours_there_Å": "O 1.75, O 1.81, Ti 2.42", "guest_moves_Å": 2.6, "film's_largest_move_Å": 0.6, "lesser_sites_passed": 1}, {"top_eV": 1.01, "neighbours_at_the_top_Å": "O 1.80, O 1.90, O 2.04, Ti 2.31", "next_site_eV": 0.17, "neighbours_there_Å": "O 1.77, O 1.85, Ti 2.36, Sr 2.87", "guest_moves_Å": 1.7, "film's_largest_move_Å": 0.5}, {"top_eV": 1.06, "neighbours_at_the_top_Å": "O 1.84, O 2.12, O 2.14, Sr 2.83", "next_site_eV": 1.01, "neighbours_there_Å": "O 1.84, O 1.92, Sr 2.82, Sr 2.97", "guest_moves_Å": 1.4, "film's_largest_move_Å": 0.6}], "film's_bonds_changed_at_the_end": {"broken": {"Sr–O": 4}, "made": {"Sr–O": 5}}, "lasting_change_in_the_film_eV": 0.0}}, "cell 2": {"search": "215 pulls and 14 bands met 110 sites and 25 converged saddles, in 8,364 force calls, of which the last 4,060 gained little or nothing.", "barrier_eV": {"r²SCAN": 1.93, "r²SCAN+rVV10": 1.94, "PBEsol": 1.79, "HSE06": 1.88, "DD-PBE0": 1.89}, "r²SCAN": {"lowest_site": {"film's_bonds_changed": {"broken": {"Sr–O": 3}, "made": {"Sr–O": 2}}, "neighbours_Å": "O 1.81, O 1.85, Sr 2.99", "guest's_Bader_charge_e": 0.19, "cell's_moment_μB": 0, "highest_filled_level": {"over_the_film's_valence_edge_eV": 1.84, "share_on_the_guest": 0.79}, "film's_strain_energy_eV": 0.66, "atoms_within_3.6_Å_of_the_guest_xyz": "O -0.77 -1.40 0.84; O 0.96 1.35 -0.81; Ti 2.32 -0.18 -0.96; O -1.84 0.51 -1.65; Ti 1.40 2.13 1.03; Sr 1.49 -1.49 2.01; O -0.27 2.39 1.72; Sr -1.23 -1.98 -1.87; O 2.79 0.79 1.05; O 1.62 -0.73 -2.56; Sr -1.29 2.81 -0.55; O -2.82 1.35 0.71; Sr -1.80 0.69 2.72; Sr -0.05 0.93 -3.29; Ti -3.38 0.37 -0.71; O 3.01 -1.77 -0.19; Ti -2.17 -2.57 1.06; O -3.22 -1.50 -0.21"}, "highest_top": {"distance_from_the_lowest_site_Å": 6.8, "film's_bonds_changed_since_then": {"broken": {"Sr–O": 1}, "made": {"Sr–O": 3}}, "neighbours_Å": "O 1.92, O 1.93, O 2.36, Sr 2.62, Sr 2.66", "guest's_Bader_charge_e": 0.29, "cell's_moment_μB": 0, "highest_filled_level": {"over_the_film's_valence_edge_eV": 2.65, "share_on_the_guest": 0.73}, "film's_strain_energy_eV": 0.93, "atoms_within_3.6_Å_of_the_guest_xyz": "O -1.57 1.08 -0.28; O 0.44 -0.14 1.87; O -0.20 -0.56 -2.28; Sr -1.97 -1.72 0.00; Sr 2.34 1.04 0.74; Ti -1.42 0.91 -2.19; Ti 0.56 -1.99 2.06; O -0.10 -3.13 0.84; O 2.63 0.72 -1.77; O -0.31 2.28 -2.50; Sr 2.21 -1.56 -2.36"}, "hops": [{"top_eV": 1.42, "neighbours_at_the_top_Å": "O 1.99, O 2.03, O 2.11, O 2.11, Ti 2.38, Sr 2.87", "next_site_eV": 0.12, "neighbours_there_Å": "O 1.83, O 1.88, O 2.04, Ti 2.43", "guest_moves_Å": 3.4, "film's_largest_move_Å": 0.9, "lesser_sites_passed": 2}, {"top_eV": 0.93, "neighbours_at_the_top_Å": "O 1.87, O 2.02, O 2.05, Ti 2.39, O 2.42, Ti 2.58", "next_site_eV": 0.18, "neighbours_there_Å": "O 1.80, O 1.81, Sr 2.86, Sr 2.86", "guest_moves_Å": 2.4, "film's_largest_move_Å": 0.5, "lesser_sites_passed": 1}, {"top_eV": 1.93, "neighbours_at_the_top_Å": "O 1.92, O 1.93, O 2.36, Sr 2.62, Sr 2.66", "next_site_eV": 1.01, "neighbours_there_Å": "O 1.88, O 1.95, O 2.16, Ti 2.41, O 2.45, Sr 2.74", "guest_moves_Å": 2.5, "film's_largest_move_Å": 0.3, "lesser_sites_passed": 2}, {"top_eV": 1.58, "neighbours_at_the_top_Å": "O 1.90, O 1.99, Sr 3.22", "next_site_eV": 0.15, "neighbours_there_Å": "O 1.83, O 1.93, O 1.96, Ti 2.28", "guest_moves_Å": 4.1, "film's_largest_move_Å": 1.4, "lesser_sites_passed": 5}, {"top_eV": 1.49, "neighbours_at_the_top_Å": "O 1.88, O 1.93, O 2.19, Sr 2.63, Ti 2.71, Sr 3.33", "next_site_eV": 0.03, "neighbours_there_Å": "O 1.78, O 1.84, Sr 3.10, Sr 3.46", "guest_moves_Å": 4.5, "film's_largest_move_Å": 1.2, "lesser_sites_passed": 3}, {"top_eV": 1.06, "neighbours_at_the_top_Å": "O 1.78, O 2.06, O 2.17, Ti 2.37, Sr 2.79, Sr 3.57", "next_site_eV": 0.84, "neighbours_there_Å": "O 1.76, O 1.88, Ti 2.40, Sr 2.69, Sr 3.66", "guest_moves_Å": 0.9, "film's_largest_move_Å": 0.7}], "film's_bonds_changed_at_the_end": {"broken": {"Sr–O": 1}, "made": {"Sr–O": 2}}, "lasting_change_in_the_film_eV": 0.0}}}, "doubts": ["Some of these results are doubtful; see the notes after them."], "notes_on_the_results": {"doubts": ["At the highest top in cell 2, the state in HSE06 and DD-PBE0 has opposite spins on different atoms, but the structure was found without spin."]}, "run_times": ["further relaxations at one charge, in r²SCAN at the searches' cutoff, in our DFT code, 2 runs (106 atoms): 124 to 140 s each on one H100.", "a stretch of the search for hops, in r²SCAN at the searches' cutoff, in our DFT code, 2 runs (106 atoms): 768 to 1,066 s each on one H100.", "single points in r²SCAN, with the search for lower states, in our DFT code, 6 runs (105 to 106 atoms): 149 to 2,817 s each on 8 vCPUs (AMD EPYC 9755, Intel Xeon 6975P-C).", "single points in r²SCAN, then r²SCAN+rVV10, then PBEsol, with the search for lower states, in our DFT code, 5 runs (106 atoms): 457 to 606 s each on 8 vCPUs (AMD EPYC 9755).", "single points in HSE06, then DD-PBE0, with the search for lower states, in our DFT code, 5 runs (106 atoms): 43 to 72 s each on one H100.", "relaxations of the film with the guest taken out, in r²SCAN at the searches' cutoff, in our DFT code, 2 runs (105 atoms): 190 to 278 s each on 4 vCPUs (AMD EPYC 9755).", "bands that could complete a lower chain, in r²SCAN at the searches' cutoff, in our DFT code (106 atoms): 54 s on one H100."]}